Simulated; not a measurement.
{"formula": "BaNiCo3O8", "space_group": "R-3m", "property": "infrared spectrum", "method": {"name": "r²SCAN+U (U = 2.4 eV on Ni and 2.3 eV on Co), from the harmonic vibrations at Γ and the Born charges, with those charges from Berry phases, and with the electronic permittivity in HSE06", "program": "dft", "known_error": "In our tests of r²SCAN on 200 measured infrared and Raman lines of 41 crystals, half of the frequencies were within 1.6% and nine in ten within 7%, soft ones worst, but no intensity was compared with a measurement; none of those tests was on a magnet."}, "notes": ["By symmetry, the optical modes are 3A1g + 4Eg, seen in Raman spectra alone; 6A2u + 8Eu, seen in infrared spectra alone; and 2A1u + A2g, seen in neither.", "Only a few kinds of bond are examined in naming a mode's motion, so it may also stretch others.", "The lines are at their harmonic, transverse frequencies. Stability away from Γ wasn't calculated. Intensities are areas, averaged over directions and for a mole of the formula as it's written. A relative one has the largest as 100, and is null where symmetry forbids the line. Brackets give the direction of the field that is absorbed. Only the main shares of the kinetic energy are given.", "The remaining notes are on the crystal's structure and ground state.", "In our tests on oxides, the gap in r²SCAN with a U missed measured ones by 0.5 eV on average, and was about as often too wide as too narrow.", "r²SCAN+U can choose the wrong magnetic order, or give one to a crystal that really has none."], "structure": {"cell": {"a": 5.676, "c": 18.967}, "sites": [["Ba", "3a", 0, 0, 0], ["Ni", "3b", 0, 0, 0.5], ["Co", "9d", 0.5, 0, 0.5], ["O", "6c", 0, 0, 0.2194], ["O", "18h", 0.1564, 0.8436, 0.1159]], "relaxed_in": "r²SCAN+U (U = 2.4 eV on Ni and 2.3 eV on Co)", "starting_structure": "a calculated one, made by putting other elements into a structure from the Materials Project or the Crystallography Open Database and relaxing it with the learned potential PET-OMat"}, "values": {"infrared_active_lines": 14, "strongest_line_cm-1": null}, "ground_state": {"method": "r²SCAN+U", "program": "dft", "energy_above_hull_meV_per_atom": 51, "magnetic_order": "ferrimagnetic"}, "notes_on_the_results": {"notes": ["The DFT code puts the error of ε∞ from its k-points at 0.13, or 2.0% of its mean, which is within the 5% that we allow. In our tests HSE06's electronic permittivity was 5% below the measured one in MnO, and 7 to 25% below PBEsol+U's in four oxides. In r²SCAN+U the gap is only 0.18 eV, under the 0.3 eV that we ask of an infrared spectrum. So the spectrum's numbers are only as calculated, and none but the number of lines counts as a value.", "The Born charges, as means over directions and each element's atoms, are 2.73 for Ba, 2.56 for Ni, 4.36 for Co and −2.29 for O. A line's dipole needn't follow from the mean Born charges, since their principal values run from 1.62 to 4.94 for Ba, from 0.50 to 3.59 for Ni, from 0.38 to 7.07 for Co and from −4.37 to −0.59 for O."]}, "run_times": {"this_property": ["r²SCAN+U finite-difference Γ-point phonons with their ground state (13 atoms, 245 k-points, spin-polarised): 2.8 min on 16 vCPUs (AMD EPYC).", "r²SCAN+U single point with Berry-phase polarisation, 11 runs (13 atoms, 7×7×7 k-mesh, spin-polarised): 7 to 79 s each on 16 vCPUs, summing to 6.2 min.", "HSE06 single point (13 atoms, 4×4×4 k-mesh, spin-polarised): 3.5 min on 16 vCPUs (Intel Xeon).", "HSE06 DFPT permittivity and Born charges with their ground state (13 atoms, 4×4×4 k-mesh, 6×6×6 k-mesh for the field's response in a reduced basis, 3×3×3 k-mesh for the exact exchange in that response, spin-polarised): 23 min on 32 vCPUs (AMD EPYC).", "Together these used 15 vCPU-hours."]}}